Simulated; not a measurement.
{"formula": "Ag2Cr2USe6", "space_group": "C2/m", "property": "band gap", "method": {"name": "HSE06, without phonons or spin–orbit coupling", "program": "dft", "known_error": "We have no test on such magnets, and in our tests on four magnetic dioxides of actinides HSE06 missed the measured gap by 0.3 eV on average."}, "notes": ["The least direct gap is taken within one spin.", "HSE06's band edges were sought on its k-mesh, at points where the ground state's bands lie at or near their edges, and where its own levels pointed to a narrower gap. So a place that symmetry doesn't fix is usually taken from those bands, and is only rough.", "HSE06 can open a false gap in a magnetic chalcogenide, pnictide or intermetallic compound of V, Cr, Fe, Co or Ni that is really a metal, or make a real gap far too wide: in one of our tests three times the measured one.", "HSE06 with spin–orbit coupling isn't set up here for magnets.", "Spin–orbit coupling, which is left out, splits a partly filled f shell, and may change this gap markedly.", "Coordinates of k are in the reciprocal axes of the conventional cell.", "The remaining notes are on the crystal's structure and ground state.", "A partly filled 5f shell has several states in r²SCAN, and a calculation can end in one that is up to 0.1 eV per atom above the lowest, with another gap and another ranking of the magnetic orders.", "The ground state's moments on uranium are the spins alone, without the orbital moments that spin–orbit coupling brings. The real moments on uranium, and their order, may be quite different, or they may vanish.", "Without a U, r²SCAN can turn an insulating sulfide or selenide with moments into a metal, as r²SCAN did GaV₄S₈ in our tests, though most such metals had no gap in HSE06 either.", "r²SCAN can give a metal moments that are too large, or that the real one lacks, and can choose the wrong order."], "caution": "The crystal's structure or ground state is in some doubt; see the notes after the results.", "structure": {"cell": {"a": 6.57, "b": 11.513, "c": 6.762, "beta": 102.48}, "sites": [["Ag", "4g", 0, 0.1267, 0], ["Cr", "4h", 0, 0.3342, 0.5], ["U", "2c", 0, 0, 0.5], ["Se", "4i", 0.3148, 0, 0.2755], ["Se", "8j", 0.2263, 0.1832, 0.7244]], "relaxed_in": "r²SCAN", "starting_structure": "a calculated one from the Alexandria database"}, "values": {"band_gap_eV": 0.86, "gap_type": "between opposite spins", "valence_top_at": "zone-boundary point k = (0, 0, 0.5)", "conduction_bottom_at": "near k = (0.58, 0.08, −0.33)", "least_direct_gap_eV": 0.89, "least_direct_gap_at": "near k = (0.55, 0, −0.25)", "band_gap_with_spin_orbit_eV": null}, "ground_state": {"method": "r²SCAN", "program": "dft", "energy_above_hull_meV_per_atom": 17, "band_gap_eV": 0.0, "band_gap_with_spin_orbit_eV": 0.0, "magnetic_order": "ferromagnetic", "kind_of_order_is_decided_in_this_method": false}, "notes_on_the_results": {"notes": ["The valence top is in the minority spin, and the conduction bottom in the other.", "The structure was relaxed as a metal's, since r²SCAN leaves it no gap.", "The remaining notes are on the crystal's structure and ground state.", "The magnetic order is undecided, since the lowest states are too close to rank with confidence.", "The ground state's Fermi level lies about 0.5 eV above a gap of about 0.3 eV, with 1 electron between them for every 11 atoms. r²SCAN puts the filled 5f levels of uranium too high and the empty ones too low, which can close a gap, and then makes its magnetic order unreliable."]}, "run_times": {"this_property": ["HSE06 single point with band energies, 4 runs (11 atoms, 4×4×4 k-mesh, spin-polarised): from 18 min to 37 min (both of those: bands at 9 k-points) on 16 vCPUs, summing to 1.9 h.", "PBEsol+U single point, 6 runs (11 atoms, 12 k-points, spin-polarised): 21 to 63 s each on 4 vCPUs (Intel Xeon), summing to 3.2 min.", "PBEsol+U search for the lowest filling of the orbitals (11 atoms, 12 k-points, spin-polarised, light settings): 4.2 min on 4 vCPUs (Intel Xeon).", "Together these used 30 vCPU-hours."]}}